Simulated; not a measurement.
{"formula": "Mn2Co2RhIrAl2", "space_group": "P-4m2", "property": "orbital make-up of the electronic states", "method": {"name": "r²SCAN, with Löwdin's projections of the states", "program": "our DFT code", "known_error": "In our tests on 61 crystals, our DFT code and VASP agreed within 0.05 eV on a centre and 1 point on a share nine times in ten, but another choice of orbitals often changes a share by 10 to 60% of itself, and typically moves a centre by 0.1 eV, or by 0.3 for an early metal's d and 0.7 for a metal's p."}, "notes": ["Our DFT code projects the states on free atoms' orbitals, made orthogonal by Löwdin's method, and our own script averages over energy, so counts and shares are approximate.", "A shell's centre is the mean energy of the middle 80% of its filled states, over all its element's atoms, and its marks are the means around their 10% and 90% points. Its count includes its share of the bonds, so a formally empty shell has one too.", "Energies are from the Fermi level, and states are counted down to −12 eV, or −17 for Al 3p. A shell may have gaps between its marks, so its centre is a mean and needn't be a level. Weight in a distant band can pull a mark far out, and the centre too.", "Densities of states are of both spins, and are converged to about 5%, except beside narrow peaks and in dips. Those at the Fermi level are averaged over about 0.1 eV, so beside a steep edge they take in its tail.", "The rest of the states lies in shells that aren't named, such as most elements' outer s, or in no orbital, as between the atoms. Most metals' empty p shells aren't projected on, so their neighbours' counts and shares take in part of that weight.", "These states are calculated without spin–orbit coupling, which would split Ir 5d.", "The remaining notes are on the crystal's structure and ground state.", "r²SCAN puts the magnetic metals Cr, Fe and Co too low in energy beside many of their compounds, so one that has been made can seem unstable, most of all where that element is among its competing phases.", "r²SCAN can give a metal moments that are too large, or that the real one lacks, and can choose the wrong order."], "structure": {"cell": {"a": 4.152, "c": 5.868}, "sites": [["Mn", "2g", 0, 0.5, 0.2502], ["Co", "1a", 0, 0, 0], ["Co", "1c", 0.5, 0.5, 0.5], ["Rh", "1b", 0.5, 0.5, 0], ["Ir", "1d", 0, 0, 0.5], ["Al", "2g", 0, 0.5, 0.7524]], "relaxed_in": "r²SCAN", "starting_structure": "a calculated one from the Open Quantum Materials Database"}, "values": {"filled_shells": {"Mn 3d": {"electrons_per_atom": 5.6, "centre_eV": -2.29, "lower_mark_eV": -4.5, "upper_mark_eV": -0.5}, "Co 3d": {"electrons_per_atom": 7.9, "centre_eV": -1.55, "lower_mark_eV": -3.7, "upper_mark_eV": -0.5}, "Rh 4d": {"electrons_per_atom": 8.5, "centre_eV": -2.88, "lower_mark_eV": -4.8, "upper_mark_eV": -0.8}, "Ir 5d": {"electrons_per_atom": 8.2, "centre_eV": -3.22, "lower_mark_eV": -5.2, "upper_mark_eV": -0.8}, "Al 3p": {"electrons_per_atom": 2.5, "centre_eV": -3.62, "lower_mark_eV": -6.4, "upper_mark_eV": -0.8}}, "states_at_the_fermi_level_per_eV_per_atom": 0.46, "mean_states_per_eV_per_atom_in_ranges_from_the_fermi_level": {"−1.5 to 0 eV": 1.56, "−0.3 to 0 eV": 0.63, "0 to 0.3 eV": 0.39, "0 to 1.5 eV": 0.22}, "shares_at_the_fermi_level_percent": {"Mn 3d": 35, "Co 3d": 29, "Ir 5d": 13, "Rh 4d": 11, "Al 3p": 6, "the rest": 7}, "states_at_the_fermi_level_per_eV_per_atom_of_its_element": {"Mn 3d": 0.65, "Co 3d": 0.54, "Rh 4d": 0.39, "Ir 5d": 0.47, "Al 3p": 0.12}}, "ground_state": {"method": "r²SCAN", "program": "our DFT code", "energy_above_hull_meV_per_atom": 74, "magnetic_order": "ferromagnetic"}, "notes_on_the_results": {"notes": ["Within 1.5 eV of the Fermi level the density of states, per eV and atom and averaged over about 0.1 eV, is highest (2.29) at −1.20 eV. It stays above half of that from −1.63 to −0.28 eV, which reaches beyond those 1.5 eV. Within 1.5 eV of the Fermi level it is lowest (0.16) at +1.40 eV."]}, "run_times": {"this_property": ["Our DFT code, r²SCAN single point with density of states (8 atoms, 486 k-points, 2,816-point k-mesh for the density of states, spin-polarised): 1.7 min on 16 vCPUs (Intel Xeon)."]}}